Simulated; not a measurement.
{"formula": "Rb2SnBr2Cl2", "space_group": "I4/mmm", "property": "orbital make-up of the electronic states", "method": {"name": "r²SCAN+rVV10, with Löwdin's projections of the states", "program": "our DFT code", "known_error": "In our tests on 61 crystals, our DFT code and VASP agreed within 0.05 eV on a centre and 1 point on a share nine times in ten, but another choice of orbitals often changes a share by 10 to 60% of itself, and typically moves a centre by 0.1 eV, or by 0.3 for an early metal's d and 0.7 for a metal's p."}, "notes": ["Our DFT code projects the states on free atoms' orbitals, made orthogonal by Löwdin's method, and our own script averages over energy, so counts and shares are approximate.", "A shell's centre is the mean energy of the middle 80% of its filled states, over all its element's atoms, and its marks are the means around their 10% and 90% points. Its count includes its share of the bonds, so a formally empty shell has one too.", "Energies are from the valence-band top, and states are counted down to −17 eV. A shell may have gaps between its marks, so its centre is a mean and needn't be a level. Weight in a distant band can pull a mark far out, and the centre too.", "The shares of the highest filled and the lowest empty state are means over any states that are degenerate with them. Those within 0.3 eV can differ, since a flatter band nearby can outweigh that state.", "The rest of the states lies in shells that aren't named, such as most elements' outer s, or in no orbital, as between the atoms. Most metals' empty p shells aren't projected on, so their neighbours' counts and shares take in part of that weight.", "These states are calculated without spin–orbit coupling, which would split Br 4p, Rb 4p and Sn 5p.", "The remaining notes are on the crystal's structure and ground state.", "The gap of a halide in r²SCAN+rVV10 is typically 25 to 35% too narrow, by our tests.", "With spin–orbit coupling a gap in r²SCAN+rVV10 is usually too narrow, so it needn't be nearer the real one than the gap without."], "structure": {"cell": {"a": 5.456, "c": 17.214}, "sites": [["Rb", "4e", 0, 0, 0.3653], ["Sn", "2a", 0, 0, 0], ["Br", "4e", 0, 0, 0.1705], ["Cl", "4c", 0, 0.5, 0]], "relaxed_in": "r²SCAN+rVV10", "starting_structure": "a calculated one from the Open Quantum Materials Database"}, "values": {"filled_shells": {"Rb 4p": {"electrons_per_atom": 6.0, "centre_eV": -11.64, "lower_mark_eV": -11.7, "upper_mark_eV": -11.6}, "Sn 5s": {"electrons_per_atom": 1.9, "centre_eV": -5.76, "lower_mark_eV": -9.8, "upper_mark_eV": -1.0}, "Sn 5p": {"electrons_per_atom": 1.5, "centre_eV": null, "lower_mark_eV": null, "upper_mark_eV": -2.9}, "Br 4p": {"electrons_per_atom": 5.6, "centre_eV": -2.94, "lower_mark_eV": -4.0, "upper_mark_eV": -2.3}, "Cl 3p": {"electrons_per_atom": 5.5, "centre_eV": -4.35, "lower_mark_eV": -6.3, "upper_mark_eV": -3.3}}, "shares_within_0.3_eV_of_the_valence_band_top_percent": {"Sn 5s": 40, "Cl 3p": 34, "Br 4p": 17, "Sn 5p": 5, "the rest": 4}, "shares_within_0.3_eV_of_the_conduction_band_bottom_percent": {"Sn 5p": 78, "Br 4p": 3, "Cl 3p": 2, "Sn 5s": 1, "the rest": 16}, "shares_of_the_highest_filled_state_percent": {"Sn 5s": 43, "Cl 3p": 39, "Br 4p": 15, "the rest": 2}, "shares_of_the_lowest_empty_state_percent": {"Sn 5p": 80, "Br 4p": 3, "the rest": 18}}, "ground_state": {"method": "r²SCAN+rVV10", "program": "our DFT code", "energy_above_hull_meV_per_atom": 54, "magnetic_order": "none"}, "notes_on_the_results": {"notes": ["Part of Sn 5p lies far down, among the s bands, which pull its lower mark down to −16.4 eV, and can pull its centre too, which comes out at −6.62 eV, so neither is given as a value.", "The highest energy at which Rb 4p holds most of the states is −11.59 eV, and the next band begins 2.70 eV above that."]}, "run_times": {"this_property": ["Our DFT code, r²SCAN+rVV10 single point with density of states (7 atoms, 5×5×5 k-mesh, 11×11×11 k-mesh for the density of states): 17 s on 16 vCPUs (Intel Xeon)."]}}